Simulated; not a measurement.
{"formula": "BaCd2", "space_group": "Imma", "property": "Bader charges", "method": {"name": "r²SCAN, with Bader's analysis of the density", "program": "our DFT code", "known_error": "In our tests on over 100 crystals, our DFT code's and VASP's mean charges of an element differed by 0.01 e in the median, and by about 0.3 e at most, in perchlorates, where our DFT code's match a calculation with all the electrons."}, "notes": ["A Bader charge is not an oxidation state: in a salt it's usually smaller, and in an alloy it also counts how the atoms share the space.", "Our own script averages the atoms' charges, and gives any maximum of the density on a bond between two like atoms of a non-metal or metalloid to those atoms.", "Electrons between the atoms, as in an electride, count as an atom's unless the density has a maximum there."], "structure": {"cell": {"a": 5.292, "b": 8.455, "c": 8.541}, "sites": [["Ba", "4e", 0, 0.25, 0.0522], ["Cd", "8h", 0, 0.0669, 0.663]], "relaxed_in": "r²SCAN", "starting_structure": "a calculated one from the Materials Project"}, "values": {"mean_charges_e": {"Ba": 1.16, "Cd": -0.58}, "mean_basin_volumes_Å3": {"Ba": 30.8, "Cd": 32.3}}, "ground_state": {"method": "r²SCAN", "program": "our DFT code", "energy_above_hull_meV_per_atom": 0, "magnetic_order": "none"}, "run_times": {"this_property": ["Our DFT code, r²SCAN single point with Bader charges (6 atoms, 500 k-points): 22 s on 4 vCPUs (AMD EPYC)."]}}